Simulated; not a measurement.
{"formula": "Ag5Ni2F12", "space_group": "C2/m", "property": "effective masses", "method": {"name": "r²SCAN+U without spin–orbit coupling or phonons, as the bare bands' conductivity masses, averaged over each edge's carriers at 300 K", "program": "The DFT code and BoltzTraP2 26.3.1"}, "notes": ["A carrier's mass is the harmonic mean over directions.", "The distance to the next band is the least at one k-point, among the states within 0.1 eV of the edge.", "A density-of-states mass is that of one band with both spins which would hold as many carriers.", "The moments are held in their order, which a real crystal may have lost at 300 K. Another order, even of nearly the same energy, can halve or double a heavy mass.", "These masses can depend strongly on the U, and with the same U two codes differed by a quarter in one of our tests. Real carriers in such a crystal may hop as small polarons, which are left out.", "Coordinates of k are in the reciprocal axes of the conventional cell.", "The remaining notes are on the crystal's structure and ground state.", "r²SCAN+U can choose the wrong magnetic order, or give one to a crystal that really has none."], "caution": "Some of these results are doubtful; see the notes after them.", "values": {"electron_mass_mₑ": 3.1, "electron_masses_by_direction_mₑ": {"along b": 1.2, "at 16° from c": 13, "at 16° from the normal to the bc plane": 38}, "electron_density_of_states_mass_mₑ": 6.0, "effective_density_of_conduction_states_at_300_K_per_cm3": 3.7e+20, "conduction_bottom_at": "near k = (0.25, 0.48, 0.33)", "distance_to_the_next_conduction_band_of_its_spin_eV": 0.01, "distance_to_the_conduction_bottom_of_the_other_spin_eV": 0.04, "hole_mass_mₑ": 14, "hole_masses_by_direction_mₑ": {"at 16° from a": 9.5, "along b": 13, "at 16° from the normal to the ab plane": 31}, "hole_density_of_states_mass_mₑ": 16, "effective_density_of_valence_states_at_300_K_per_cm3": 1.6e+21, "valence_top_at": "zone-boundary point k = (1, 0, −0.5)", "distance_to_the_next_valence_band_of_its_spin_eV": 0.0, "distance_to_the_valence_top_of_the_other_spin_eV": 0.01}, "structure": {"cell": {"a": 12.434, "b": 5.984, "c": 7.321, "beta": 105.37}, "sites": [["Ag", "2a", 0, 0, 0], ["Ag", "4i", 0.2917, 0, 0.6486], ["Ag", "4i", 0.3294, 0, 0.1265], ["Ni", "4h", 0, 0.2452, 0.5], ["F", "4i", 0.0354, 0, 0.3445], ["F", "4i", 0.4742, 0, 0.6637], ["F", "8j", 0.1341, 0.2407, 0.0471], ["F", "8j", 0.1606, 0.2651, 0.6477]], "relaxed_in": "r²SCAN+U (U = 2.4 eV on Ni)", "starting_structure": "a calculated one from the Alexandria database"}, "ground_state": {"method": "r²SCAN+U", "program": "dft", "energy_above_hull_meV_per_atom": 32, "magnetic_order": "ferrimagnetic", "kind_of_order_is_decided_in_this_method": false}, "notes_on_the_results": {"notes": ["HSE06 puts the conduction bottom at zone-boundary point k = (0.5, 0.5, −0.5), so the electrons' masses may differ from these.", "HSE06 puts the valence top at Γ, so the holes' masses may differ from these.", "The gap of these bands, 0.37 eV, is well under HSE06's, 1.46, but HSE06 can overstate the gaps of such compounds, so either may be the nearer.", "The real crystal may be a metal, without these band edges.", "The remaining notes are on the crystal's structure and ground state.", "The magnetic order is undecided, since the lowest states are too close to rank with confidence.", "The gap depends on the order: in r²SCAN+U and on the same k-points, another state, with opposed spins and no net moment, has a gap that is 0.08 eV narrower.", "The crystal has moments on Ag, which has no U, and in our tests on such compounds the gap in r²SCAN+U was typically a third of HSE06's."], "on_the_method": {"known_error": "We have no test on magnets or on bands as narrow as its electrons' and holes', whose masses depend strongly on the functional and the U, and whose real carriers often hop as small polarons."}}, "run_times": {"this_property": ["r²SCAN+U single point with band energies, 6 runs (19 atoms, 180 k-points, spin-polarised): from 27 s (bands at 2 k-points) to 63 s (bands at 320 k-points) on 16 vCPUs (AMD EPYC), summing to 4.8 min.", "BoltzTraP2, band interpolation and Boltzmann transport (19 atoms, 15 bands, 585 irreducible k-points): 11 s on 4 vCPUs (AMD EPYC).", "Together these used 77 vCPU-minutes."]}}